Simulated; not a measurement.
{"material": "amorphous SiO₂/largely crystalline HfO₂ with an oxide layer of 50% Be and 50% In", "family": "dipole layers between amorphous silica and largely crystalline hafnia", "design": {"dopant": "Be", "codopant": "In", "share": 50}, "added_cations_1e14_per_cm2": {"Be": 3.63, "In": 3.63}, "method": "Learned potentials made this structure. NEP89 quenched the two films, and PET-MAD relaxed them, and then, with every mass set to 25 u, melted the middle of the stack at 5000 K, held it at 3200 K for 4.5 ps, cooled it to 1400 K in 9 ps and then to 100 K, and relaxed it. r²SCAN at 500 eV (PAW, Γ point, dipole correction) then relaxed it for up to 12 steps, towards 0.12 eV/Å. Atoms tagged 0 stayed where the potentials put them, and those tagged 2 moved as one body. The undoped stacks' and crystalline oxides' values were calculated beforehand in the DFT code, with the same PAW files. A threshold shift is the vacuum step of a blank, which is the same stack with a layer of HfO₂, less this stack's.", "check_against_measurements": "This method missed its check: for six elements, differences between mean shifts were 0.32 V off, where 0.25 was allowed and predicting no change gives 0.44. That supports a large change's direction, and not its size. The other quantities are unchecked. No measured shift was compared for Be. No measured shift was compared for In.", "limits": "There is no silicon channel, gate metal or fixed charge, and the layer was put at the interface by hand. The potentials have no explicit long-range electrostatics. PET-MAD's energies favour large dipoles more than r²SCAN's do, so it probably exaggerates differences between layers. The slab's free faces can set its gap. The melt's height is fixed by an assumed volume for each oxide, which the added thickness mostly repeats.", "note": "This is one small glass. Its step scatters from glass to glass by 0.6 to 1.2 V, depending on the layer, so only the mean of many is a prediction. A state's shares are as the DFT code divides it among the atoms, and another division would give other shares.", "zero_of_the_shifts": "The blank only adds HfO₂ to HfO₂, which should shift nothing, yet its vacuum step lies 0.26 ± 0.05 V from that of the stack with no layer, for an unknown cause. So the zero of these shifts is unsure by about that much, and those from the blank were mostly more negative than the measured ones. This layer's mean shift is negative from the blank and positive from the stack with no layer, so the calculation doesn't show which way it moves a threshold.", "threshold_shift_of_all_cells_V": {"mean": -0.078, "standard_error": 0.077, "cells": 125, "mean_from_the_stack_with_no_layer": 0.182}, "r2SCAN": {"vacuum_step_hafnia_less_silica_eV": -1.195, "slab_gap_eV": 3.682, "highest_filled_state_shares": {"Si": 0.0, "O": 0.96, "Hf": 0.04, "In": 0.0, "Be": 0.0}, "lowest_empty_state_shares": {"Si": 0.02, "O": 0.51, "Hf": 0.15, "In": 0.3, "Be": 0.03}, "threshold_shift_V": 0.574, "largest_force_left_eV_per_angstrom": 0.113, "dopants": {"Be": {"effective_coordination_number": 3.45, "oxygen_bond_angstrom": 1.594, "share_of_its_oxygens_on_Si": 0.57, "share_of_its_oxygens_on_Hf": 0.79}, "In": {"effective_coordination_number": 5.13, "oxygen_bond_angstrom": 2.151, "share_of_its_oxygens_on_Si": 0.47, "share_of_its_oxygens_on_Hf": 0.79}}, "Si_O_Si_bridges": 40, "oxygens_on_one_Si": 17, "O_O_bonds": 0}, "structure_from_the_learned_potentials": {"cell_angstrom": [10.5, 10.5, 29.0], "elements": "Si O O Si Si O O O O Si O O O Si O Si O Si O O O O Si O Si Si Si Si O O Si O O O Si Si Si Si O O O O Si O O O Si O O O O O O O O Si O O O O O O O O O Si O Si O Si O Si O O O Hf O O Hf O Hf Hf Hf O O Hf Hf O Hf O O O Hf O Hf O O O O O Hf Hf O O Hf O Hf O O O O O O Hf Hf O O Hf O O O O O Hf O Hf O O O Hf O Hf O O O Hf Hf O O Hf O O O O O O O O O In O In O O In O Be Be O In Be Be", "tags": "011110101110101011011100011100110011010010000101001111111101111000100001212211212121211222211211112122212211112111122122121122222212211212112121111111111111111111", "positions_angstrom": [[6.169, 8.598, 8.807], [0.653, 3.501, 12.498], [10.033, 3.24, 10.069], [9.112, 0.399, 12.059], [7.691, 5.773, 11.853], [3.147, 6.063, 7.048], [2.433, 7.902, 11.207], [7.966, 6.501, 6.305], [5.127, 8.151, 10.096], [7.135, 1.642, 14.236], [7.367, 6.572, 13.231], [3.481, 0.656, 8.468], [6.459, 4.858, 11.334], [1.668, 5.991, 7.738], [5.622, 0.988, 14.404], [1.436, 3.488, 6.439], [4.202, 9.023, 15.095], [1.699, 0.734, 13.006], [7.749, 8.847, 8.999], [9.867, 8.909, 15.534], [4.964, 1.247, 10.486], [0.139, 0.682, 12.587], [9.06, 3.06, 6.785], [9.16, 4.525, 7.429], [2.323, 1.757, 8.655], [10.325, 4.264, 11.326], [4.996, 4.803, 12.012], [1.14, 7.119, 10.544], [2.502, 4.258, 5.426], [5.231, 5.897, 5.648], [8.829, 7.807, 9.764], [8.924, 4.754, 11.968], [0.892, 1.212, 9.177], [1.892, 6.64, 9.218], [4.061, 7.568, 11.221], [1.053, 3.373, 14.062], [6.396, 6.218, 6.792], [3.041, 9.104, 16.265], [6.425, 4.864, 7.729], [9.197, 1.808, 7.818], [7.517, 9.102, 17.68], [5.918, 7.503, 7.648], [6.14, 3.351, 7.152], [2.119, 2.193, 7.103], [5.834, 2.175, 8.222], [2.942, 2.813, 9.734], [3.899, 4.96, 6.075], [4.477, 8.076, 12.759], [10.445, 3.09, 5.844], [4.702, 3.563, 6.403], [3.837, 8.722, 17.657], [2.659, 1.282, 11.817], [0.622, 5.691, 11.133], [7.998, 1.326, 12.886], [4.119, 5.943, 11.275], [3.724, 2.172, 11.026], [4.308, 3.357, 11.929], [9.078, 0.815, 10.436], [7.493, 2.953, 6.27], [10.221, 7.855, 17.62], [7.956, 6.99, 10.827], [10.349, 8.138, 10.358], [10.237, 3.576, 15.032], [9.209, 6.753, 8.636], [0.376, 6.528, 6.818], [5.028, 0.92, 8.886], [8.747, 9.362, 12.338], [9.854, 1.72, 9.3], [5.696, 10.062, 8.386], [9.309, 6.097, 7.188], [1.32, 4.409, 7.799], [0.294, 7.455, 16.097], [7.418, 10.187, 21.756], [5.095, 0.599, 17.211], [2.165, 2.451, 23.522], [5.669, 3.823, 22.047], [0.865, 5.737, 16.637], [0.912, 6.123, 19.358], [3.92, 6.406, 23.149], [5.566, 8.898, 19.89], [2.168, 3.821, 22.049], [9.407, 9.939, 17.256], [9.168, 9.073, 22.049], [8.949, 4.728, 16.799], [5.671, 5.261, 23.573], [7.31, 2.327, 19.427], [1.363, 1.408, 17.721], [7.417, 7.661, 21.565], [0.42, 6.408, 23.149], [0.415, 7.66, 21.565], [9.168, 7.702, 23.522], [5.541, 1.278, 19.626], [4.363, 10.317, 18.946], [5.67, 0.011, 23.572], [5.492, 6.993, 14.469], [2.849, 1.062, 19.241], [8.91, 3.733, 19.859], [9.156, 8.821, 19.927], [2.165, 7.701, 23.524], [10.362, 1.051, 16.38], [2.167, 9.072, 22.051], [7.42, 6.408, 23.149], [3.913, 7.66, 21.566], [6.855, 8.416, 14.917], [0.418, 1.158, 23.147], [0.418, 10.185, 21.759], [0.538, 8.194, 19.446], [5.672, 3.778, 19.845], [4.658, 3.749, 15.753], [0.532, 10.159, 18.471], [0.414, 2.409, 21.563], [6.499, 5.628, 15.716], [2.142, 4.419, 14.58], [3.001, 4.969, 16.288], [7.385, 7.926, 19.319], [9.168, 0.011, 23.573], [3.912, 2.409, 21.563], [9.99, 4.865, 18.596], [0.42, 4.937, 21.76], [2.169, 0.01, 23.573], [2.244, 3.841, 19.95], [5.666, 2.452, 23.518], [4.003, 6.479, 15.683], [6.994, 5.24, 17.546], [2.171, 5.26, 23.574], [3.919, 1.158, 23.147], [9.166, 2.452, 23.518], [3.919, 4.936, 21.759], [5.666, 7.702, 23.521], [9.169, 3.823, 22.047], [7.141, 3.198, 14.671], [7.419, 1.159, 23.146], [3.918, 10.185, 21.759], [2.418, 8.716, 19.885], [7.106, 3.248, 17.622], [5.668, 9.073, 22.048], [3.909, 2.858, 19.392], [7.414, 2.412, 21.562], [8.476, 1.195, 18.207], [8.94, 2.554, 16.529], [9.17, 5.261, 23.573], [3.322, 5.551, 18.384], [7.419, 4.938, 21.757], [8.392, 6.22, 18.774], [2.603, 0.208, 16.424], [5.204, 5.112, 13.588], [2.936, 2.864, 17.419], [1.798, 8.127, 15.982], [2.349, 9.873, 13.494], [8.713, 8.086, 13.947], [7.911, 0.905, 15.542], [4.066, 1.781, 15.738], [1.811, 1.896, 14.21], [0.124, 3.056, 17.877], [4.058, 7.263, 19.333], [5.929, 6.606, 18.628], [3.62, 9.107, 13.616], [10.136, 5.117, 15.665], [9.973, 6.564, 14.923], [6.294, 9.966, 16.04], [2.151, 5.206, 19.279], [5.923, 4.257, 14.89]]}, "structure_after_r2SCAN": {"cell_angstrom": [10.5, 10.5, 29.0], "elements": "Si O O Si Si O O O O Si O O O Si O Si O Si O O O O Si O Si Si Si Si O O Si O O O Si Si Si Si O O O O Si O O O Si O O O O O O O O Si O O O O O O O O O Si O Si O Si O Si O O O Hf O O Hf O Hf Hf Hf O O Hf Hf O Hf O O O Hf O Hf O O O O O Hf Hf O O Hf O Hf O O O O O O Hf Hf O O Hf O O O O O Hf O Hf O O O Hf O Hf O O O Hf Hf O O Hf O O O O O O O O O In O In O O In O Be Be O In Be Be", "tags": "011110101110101011011100011100110011010010000101001111111101111000100001212211212121211222211211112122212211112111122122121122222212211212112121111111111111111111", "positions_angstrom": [[6.169, 8.598, 8.807], [0.704, 3.555, 12.356], [10.015, 3.26, 10.013], [9.088, 0.47, 12.003], [7.695, 5.776, 11.831], [3.147, 6.063, 7.048], [2.406, 7.94, 11.176], [7.966, 6.501, 6.305], [5.121, 8.156, 10.073], [7.15, 1.799, 14.115], [7.38, 6.581, 13.205], [3.481, 0.656, 8.468], [6.442, 4.924, 11.258], [1.668, 5.991, 7.738], [5.632, 1.175, 14.239], [1.436, 3.488, 6.439], [4.222, 9.22, 14.958], [1.674, 0.807, 12.936], [7.749, 8.847, 8.999], [9.904, 9.091, 15.319], [4.962, 1.266, 10.481], [0.113, 0.75, 12.525], [9.06, 3.06, 6.785], [9.16, 4.525, 7.429], [2.323, 1.757, 8.655], [10.29, 4.304, 11.25], [4.991, 4.854, 11.965], [1.113, 7.173, 10.504], [2.502, 4.258, 5.426], [5.231, 5.897, 5.648], [8.841, 7.831, 9.746], [8.889, 4.709, 11.944], [0.892, 1.212, 9.177], [1.892, 6.64, 9.218], [4.03, 7.593, 11.178], [1.078, 3.493, 13.922], [6.396, 6.218, 6.792], [3.049, 9.309, 16.112], [6.425, 4.864, 7.729], [9.197, 1.808, 7.818], [7.545, 9.317, 17.45], [5.918, 7.503, 7.648], [6.14, 3.351, 7.152], [2.119, 2.193, 7.103], [5.834, 2.175, 8.222], [2.968, 2.847, 9.683], [3.899, 4.96, 6.075], [4.461, 8.138, 12.687], [10.445, 3.09, 5.844], [4.702, 3.563, 6.403], [3.876, 8.932, 17.484], [2.636, 1.34, 11.745], [0.511, 5.774, 11.078], [8.013, 1.463, 12.776], [4.076, 5.972, 11.241], [3.732, 2.219, 10.991], [4.316, 3.4, 11.899], [9.048, 0.825, 10.385], [7.493, 2.953, 6.27], [10.215, 8.038, 17.419], [8.029, 7.006, 10.845], [10.358, 8.223, 10.29], [10.256, 3.765, 14.86], [9.209, 6.753, 8.636], [0.376, 6.528, 6.818], [5.028, 0.92, 8.886], [8.681, 9.446, 12.249], [9.854, 1.72, 9.3], [5.696, 10.062, 8.386], [9.309, 6.097, 7.188], [1.32, 4.409, 7.799], [0.306, 7.669, 15.906], [7.458, 10.495, 21.502], [5.088, 0.794, 17.034], [2.204, 2.76, 23.268], [5.708, 4.131, 21.793], [0.864, 5.875, 16.488], [1.006, 6.402, 19.126], [3.96, 6.715, 22.896], [5.623, 9.202, 19.662], [2.207, 4.13, 21.795], [9.415, 10.16, 17.036], [9.207, 9.381, 21.795], [8.931, 4.95, 16.619], [5.71, 5.57, 23.319], [7.359, 2.512, 19.206], [1.341, 1.644, 17.544], [7.456, 7.969, 21.311], [0.46, 6.716, 22.896], [0.455, 7.968, 21.311], [9.207, 8.011, 23.269], [5.52, 1.573, 19.406], [4.331, 10.564, 18.781], [5.709, 0.32, 23.318], [5.513, 7.093, 14.372], [2.848, 1.353, 19.046], [8.916, 4.004, 19.601], [9.196, 9.095, 19.679], [2.204, 8.01, 23.271], [10.371, 1.269, 16.176], [2.207, 9.38, 21.797], [7.459, 6.716, 22.895], [3.952, 7.968, 21.312], [6.849, 8.539, 14.779], [0.458, 1.467, 22.893], [0.457, 10.494, 21.505], [0.582, 8.458, 19.209], [5.742, 4.1, 19.515], [4.686, 3.892, 15.655], [0.558, 10.365, 18.238], [0.454, 2.718, 21.309], [6.455, 5.768, 15.709], [2.181, 4.54, 14.395], [3.006, 5.119, 16.107], [7.426, 8.178, 19.104], [9.207, 0.319, 23.319], [3.951, 2.718, 21.31], [10.05, 5.139, 18.351], [0.459, 5.245, 21.506], [2.208, 0.319, 23.319], [2.264, 4.099, 19.713], [5.705, 2.761, 23.264], [3.95, 6.655, 15.488], [6.976, 5.38, 17.536], [2.21, 5.568, 23.32], [3.958, 1.467, 22.894], [9.205, 2.761, 23.265], [3.958, 5.244, 21.505], [5.705, 8.011, 23.267], [9.208, 4.132, 21.793], [7.208, 3.35, 14.585], [7.458, 1.468, 22.892], [3.957, 10.494, 21.505], [2.466, 9.034, 19.65], [7.142, 3.372, 17.402], [5.707, 9.382, 21.794], [3.947, 3.132, 19.131], [7.453, 2.72, 21.308], [8.546, 1.383, 18.052], [8.934, 2.775, 16.333], [9.209, 5.57, 23.319], [3.404, 5.727, 18.171], [7.458, 5.247, 21.503], [8.414, 6.46, 18.601], [2.596, 0.397, 16.269], [5.232, 5.195, 13.522], [2.896, 3.083, 17.198], [1.822, 8.303, 15.858], [2.318, 9.937, 13.406], [8.691, 8.17, 13.829], [7.925, 1.042, 15.405], [4.051, 1.942, 15.552], [1.807, 2.003, 14.108], [0.117, 3.287, 17.676], [4.071, 7.502, 19.107], [5.945, 6.87, 18.483], [3.609, 9.191, 13.511], [10.142, 5.296, 15.497], [10.042, 6.731, 14.738], [6.265, 10.122, 15.864], [2.203, 5.454, 19.046], [5.971, 4.399, 14.844]]}, "run_times": ["melt and quench of 2 cells with the learned potential PET-MAD, 64 runs (162 atoms): 2,107 to 5,176 s each on 4 vCPUs (AMD EPYC, Intel Xeon).", "r²SCAN relaxation, 128 runs (162 atoms): 114 to 849 s each on 16 vCPUs (AMD EPYC, Intel Xeon).", "HSE06 single point, 4 runs (162 atoms): 663 to 802 s each on 16 vCPUs (Intel Xeon)."]}